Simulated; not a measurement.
{"formula": "AgSn2GeAs4", "space_group": "I-42m", "property": "plasma frequency and Fermi velocity", "method": {"name": "r²SCAN+rVV10", "program": "The DFT code and BoltzTraP2 26.3.1", "known_error": "In our tests on 28 metals, its plasma frequencies missed the measured ones by 13% in the median and were mostly too high, most of all in the magnets Fe and FeSn, at 1.7 and 2.6 times the measured."}, "notes": ["BoltzTraP2 interpolated the bands from 288 irreducible k-points. The sums over the Fermi surface are at 300 K, without spin–orbit coupling. The plasma frequency is Drude's, unscreened. All electrons are taken to have one mean free path λ, which isn't calculated. Correlations that make electrons heavier are left out."], "structure": {"cell": {"a": 6.105, "c": 11.553}, "sites": [["Ag", "2a", 0, 0, 0], ["Sn", "4d", 0, 0.5, 0.25], ["Ge", "2b", 0, 0, 0.5], ["As", "8i", 0.2416, 0.2416, 0.3861]], "relaxed_in": "r²SCAN+rVV10", "starting_structure": "a calculated one from the Alexandria database"}, "values": {"plasma_frequency_eV": 3.31, "rms_fermi_velocity_1e5_m_per_s": 6.37, "resistivity_times_mean_free_path_1e-16_ohm_m2": 29.6, "lowest_plasma_frequency_eV": 2.83, "highest_plasma_frequency_eV": 3.52, "resistivity_times_mean_free_path_along_best_axis_1e-16_ohm_m2": 26.9, "resistivity_times_mean_free_path_along_worst_axis_1e-16_ohm_m2": 36.9}, "ground_state": {"method": "r²SCAN+rVV10", "program": "dft", "energy_above_hull_meV_per_atom": 101, "magnetic_order": "none"}, "notes_on_the_results": {"notes": ["The plasma frequency is 3.52 eV in the ab plane and 2.83 along c, with a root mean square of 3.31. On their own k-mesh, these sums have 0.28 states per eV and atom at the Fermi level.", "The resistivity times λ is 26.9 × 10⁻¹⁶ Ω m² in the ab plane and 36.9 along c, with a harmonic mean of 29.6."]}, "run_times": {"this_property": ["r²SCAN+rVV10 single point with band energies (8 atoms, 200 k-points, bands at 46 k-points): 40 s on 4 vCPUs (Intel Xeon).", "r²SCAN+rVV10 single point with band energies, 4 runs (8 atoms, 200 k-points): from 15 s (bands at 100 k-points) to 35 s (bands at 320 k-points) on 16 vCPUs (Intel Xeon), summing to 1.8 min.", "BoltzTraP2, band interpolation and Boltzmann transport, 3 runs (8 atoms, 5 bands): from 4 s (46 irreducible k-points) to 4 s (288 irreducible k-points) on 4 vCPUs, summing to 12 s.", "Together these used 33 vCPU-minutes."]}}